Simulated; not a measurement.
{"formula": "RbV2MoO8", "space_group": "P-1", "property": "magnetic ground state among collinear orders", "method": {"name": "r²SCAN+U (U = 1 eV on V and 2.7 eV on Mo)", "program": "dft", "known_error": "On oxides and halides with a U in our tests, it told rightly whether a magnet has a net moment or is an antiferromagnet in 158 of 184, missed measured ordered moments by 0.3 μB on average, and gave an order to 10 of 11 that really have none. Its competing phases and elements may have used any of our builds. Put on one zero, their energies agreed within 0.13 meV per atom in nine of ten, but about one magnetic run in fifty ended in another state."}, "notes": ["The moments are spins alone, and a site's is that within a sphere whose radius is about 0.4 of its atom's shortest bond. That holds only a third to three quarters of a 4d or 5d ion's spin.", "The gap in r²SCAN+U may be too narrow, but a U on Mo or W can also open a gap in a crystal that is really a metal.", "A U can give moments to a compound with one d electron that really has none, as it does the metal SrVO₃, and VO₂, whose ions really pair.", "With a U, an order of the d orbitals can distort a crystal far more than it really does."], "caution": "Some of these results are doubtful; see the notes after them.", "values": {"magnetic_order": "antiferromagnetic", "kind_of_order_is_decided_in_this_method": true, "net_moment_μB_per_formula_unit": 0.0, "site_moments_μB": {"Mo": [0.49, -0.49]}, "list_of_orders_from_another_structure_or_filling": [{"order": "the ground state's order (spins opposed in all of the Mo–Mo pairs at 5.36 Å, half at 5.48 Å and all at 8.01 Å)", "energy_meV_per_magnetic_atom": -9.5}, {"order": "spins opposed in all of the Mo–Mo pairs at 5.36 Å, half at 5.48 Å and none at 8.01 Å", "energy_meV_per_magnetic_atom": -9.5}, {"order": "spins opposed in none of the Mo–Mo pairs at 5.36 Å, none at 5.48 Å and all at 8.01 Å", "energy_meV_per_magnetic_atom": 0.0}, {"order": "parallel spins", "energy_meV_per_magnetic_atom": 0}]}, "structure": {"cell": {"a": 5.348, "b": 5.364, "c": 8.011, "alpha": 86.96, "beta": 87.76, "gamma": 63.2}, "sites": [["Rb", "1a", 0, 0, 0], ["V", "2i", 0.3608, 0.3657, 0.2974], ["Mo", "1b", 0, 0, 0.5], ["O", "2i", 0.2049, 0.2163, 0.4314], ["O", "2i", 0.2204, 0.721, 0.3321], ["O", "2i", 0.2685, 0.8015, 0.6655], ["O", "2i", 0.3098, 0.3284, 0.105]], "relaxed_in": "r²SCAN+U (U = 1 eV on V and 2.7 eV on Mo)", "starting_structure": "a calculated one from the Alexandria database"}, "ground_state": {"method": "r²SCAN+U", "program": "dft", "energy_above_hull_meV_per_atom": 25}, "notes_on_the_results": {"notes": ["By their coarse meshes of k-points, the list's energies can be several meV off.", "The runs in the list of orders had another structure, spin state or filling of the orbitals than the ground state, so their energies don't measure the coupling of its spins.", "The crystal's relaxation began in space group P-3m1 with 12 atoms in the primitive cell, and didn't keep that symmetry.", "Spins are opposed in all of the Mo–Mo pairs at 5.35 Å and in all at 5.36 Å. The spins form alternating (111) layers, 4.1 Å apart.", "This is the lowest state found from 13 collinear starts. The list's distances and energies, per Mo, are from rougher runs with fewer k-points, on one structure from earlier in the search, far from the final one. With the two compared states relaxed and with the full k-points, this state lies 5.8 meV per Mo below parallel spins. The list leaves out further states, from +9.3 up.", "Parallel spins gain 55 meV per Mo by a distortion that changes the crystal's symmetry, to which an opposed order led, and the comparison allows for that.", "The electrons with a U may settle in several states, and this is the lowest that a search found in this cell. The orbitals with a U have less symmetry than the starting structure, and the atoms were free to follow. A run that starts from free atoms' orbitals, with high parallel spins, ends instead in a metal. That lies 3 meV per atom above the lowest state that a search of the orbitals finds, with both on a starting guess that a learned potential had relaxed and DFT hadn't."]}}